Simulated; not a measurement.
{"film": "hydrogenated amorphous silicon carbonitride (SiCN:H) with 21% H", "guest": "Nb", "charge": "0", "method": "Plane-wave PAW DFT in our DFT code, at Γ, in fixed periodic cells with one added atom of the guest. Many starts were proposed by a learned potential, and r²SCAN found every structure here, with a cutoff of 330 eV, coarse grids and a held total spin. Energies are single points at those structures, with a free spin and the program's search for lower electronic states, in r²SCAN, r²SCAN+rVV10 and PBEsol at 570 eV, and in HSE06 and DD-PBE0 at 510 eV. (The cutoffs are smooth, and the program's warnings quote their upper ends, 10% higher.) Another method may prefer another site, spin or path than r²SCAN's. DD-PBE0 is PBE0 with 1/ε∞ of exact exchange, here 0.23. A full shell with a wide gap was tested for a magnetic state only in r²SCAN. There is no spin–orbit coupling, and no thermal or zero-point term. A cell's highest filled and lowest empty Kohn–Sham levels are given where they lie at the guest, shifted for its images, which can put them outside the gap.", "cells": "The film is modelled by 5 periodic cells, with no surface, which were chosen from 12 for a low energy and a wide gap. Each was built from chosen groups, with no dangling bond, by Wooten, Winer and Weaire's bond switching on our own rough springs, at a chosen 2.35 g/cm³, so its chemistry is assumed, and a deposited film has more defects. The learned potential PET-MAD-S 1.6 then relaxed each, with or without a brief anneal, and kept whichever of 60 or more local disturbances lowered it, and r²SCAN+rVV10 relaxed it to zero stress. This record uses 2 of them. Once relaxed, the first has one twofold N.", "check_against_measurements": "This film and charge haven't been checked. In the method's main check, which it missed, singly charged ions' barriers in SiO₂ and As₂Se₃ were about a quarter too low. Six looser comparisons were from 56% too low to 31% too high, and four disputed or doubtful measurements were missed by factors of 2 to 9.", "known_errors": "Cells' barriers scatter by a median 21% of their mean. A missed chain leaves a barrier too high, and a missed site too low. Searched twice as hard from another seed, 11 barriers under 2.8 eV moved by a mean of 7% (37% at worst). Higher ones are usually too high: 11 moved by a mean of 12% (39% at worst), mostly downwards. The RPA, at r²SCAN's structures, differed from 113 full shells' barriers by a mean of 4%, and VASP's r²SCAN from 14 barriers by 1%. In cells four times as large, 9 barriers at charge +1 moved by a mean of 1.4%, and 3 other saddles weren't found again. Real films have rarer and deeper traps, and other defects, than a few small cells do.", "film_alone": {"atoms_in_a_cell": {"Si": 46, "N": 32, "C": 26, "H": 28}, "density_g_per_cm3": 2.51, "r²SCAN_permittivity_at_Γ_as_a_median_of_three_cells": {"static": 7.48, "optical": 4.29}, "gap_at_Γ_eV": {"r²SCAN": 3.16, "r²SCAN+rVV10": 3.14, "PBEsol": 2.68, "HSE06": 3.91, "DD-PBE0": 4.5}, "flaws_summed_over_these_cells": {"N with 2 bonds": 1, "C with 5 bonds": 1, "Si with 5 bonds": 1, "N with 4 bonds": 1}}, "definitions": "A cell's barrier is the highest top on the lowest chain of hops found that takes the guest from its lowest site to a site at least 10 Å away, and counts from the lowest site. The search, in r²SCAN, pulled the guest from the low sites in many directions, ran elastic bands between some of them, converged the saddles that mattered, and relaxed to both sides of each. The other methods were run only at the first site and r²SCAN's one or two highest tops, so they can miss their own highest. It's that atom's own barrier, with no field and no other defect. The charge is the whole cell's, and the barrier has no correction for its images. The film's strain energy is that of its atoms as they stand, with the guest taken away, over the untouched film. Its lasting change compares the last site with the first, each emptied and relaxed. Two of the film's atoms count as bonded up to 0.33 Å over their covalent radii's sum, unless both are Si, Ge, B or P and they share two or more N, O or C neighbours. A bond is listed as broken or made only if their distance also changes by over 0.5 Å, and a metal's contacts with metals, Si or Ge aren't listed.", "this_charge's_mean_energy_over_the_stablest_at_mid-gap_eV": {"r²SCAN": 0.0, "HSE06": 0.0}, "methods_spread_percent_of_r²SCAN's": 8, "methods_agree_on_the_cells'_order": true, "by_cell": {"cell 1": {"search": "7 paths that a learned potential proposed, 849 pulls (113 of them drawing together atoms of the film that had lost a bond) and 37 bands met 391 sites and 45 converged saddles, in 34,013 force calls, of which the last 737 gained little or nothing.", "r²SCAN": {"lowest_site": {"film's_bonds_changed": {"broken": {"Si–C": 4, "Si–N": 2, "Si–H": 1, "N–H": 1}, "made": {"Si–N": 3, "Si–C": 2, "Si–H": 1}}, "neighbours_Å": "H 1.77, N 2.08, C 2.26, N 2.30, Si 2.45", "guest's_Bader_charge_e": 1.51, "cell's_moment_μB": 1.0, "guest's_Hirshfeld_moment_μB": 0.8, "highest_filled_level": {"over_the_film's_valence_edge_eV": 1.48, "share_on_the_guest": 0.64}, "lowest_empty_level": {"over_the_film's_valence_edge_eV": 2.59, "share_on_the_guest": 0.46}, "film's_strain_energy_eV": 3.48, "atoms_within_3.6_Å_of_the_guest_xyz": "H -1.66 0.32 0.51; N 0.97 1.80 0.34; C 1.09 0.21 -1.97; N 0.24 -2.23 -0.53; Si -1.42 1.09 -1.68; H 1.99 -0.90 1.47; Si 1.96 1.68 -1.15; Si 1.11 -1.64 -2.17; H 0.35 -0.07 3.15; N -2.29 -0.30 -2.35; Si 0.95 2.63 1.88; H -2.72 -1.03 1.86; Si 1.01 -3.23 0.78; H -1.47 3.12 -0.53; C -2.31 2.50 -0.84; H -2.83 2.16 0.06; H 3.55 -0.20 -0.49"}, "highest_top": {"distance_from_the_lowest_site_Å": 2.2, "film's_bonds_changed_since_then": {"broken": {"Si–N": 1, "Si–C": 1, "Si–H": 1}, "made": {"Si–C": 3, "Si–N": 2}}, "neighbours_Å": "H 1.76, H 1.78, H 2.15, N 2.41, Si 2.45, Si 2.72", "guest's_Bader_charge_e": 1.19, "cell's_moment_μB": 1.0, "guest's_Hirshfeld_moment_μB": 0.81, "highest_filled_level": {"over_the_film's_valence_edge_eV": 1.7, "share_on_the_guest": 0.42}, "lowest_empty_level": {"over_the_film's_valence_edge_eV": 2.94, "share_on_the_guest": 0.32}, "film's_strain_energy_eV": 3.48, "atoms_within_3.6_Å_of_the_guest_xyz": "H 1.55 0.03 0.84; H -1.03 -1.30 0.64; H 1.67 -0.99 -0.91; H 0.74 0.95 1.88; H 1.96 0.95 -0.54; N -1.01 2.05 -0.77; N -0.24 1.20 2.10; Si -0.15 1.22 -2.12; C 1.70 1.33 -1.56; Si -1.05 2.30 0.99; H -1.79 -1.04 2.03; C 2.36 -1.85 -0.95; C -1.28 -0.28 -2.89; H 1.45 -1.70 2.27; H 1.64 2.42 -1.37; H 2.53 0.82 2.21"}, "hops": [{"top_eV": 2.33, "neighbours_at_the_top_Å": "H 1.81, H 2.02, N 2.08, H 2.13, N 2.29, C 2.35", "next_site_eV": 0.82, "neighbours_there_Å": "H 1.78, H 1.85, N 2.10, N 2.26, C 2.45", "guest_moves_Å": 0.5, "film's_largest_move_Å": 1.2, "lesser_sites_passed": 1}, {"top_eV": 2.97, "top_is": "the highest point of a pull or a band, as no saddle converged", "neighbours_at_the_top_Å": "H 1.80, H 1.89, N 2.25, N 2.58, Si 2.58", "next_site_eV": 1.38, "neighbours_there_Å": "H 1.77, H 1.80, N 2.25, N 2.30, N 2.53, Si 2.67", "guest_moves_Å": 0.6, "film's_largest_move_Å": 0.4, "lesser_sites_passed": 1}, {"top_eV": 3.05, "top_is": "the highest point of a pull or a band, as no saddle converged", "neighbours_at_the_top_Å": "H 1.80, H 1.80, H 1.82, N 2.31, Si 2.37, N 2.78, N 2.94", "next_site_eV": 1.63, "neighbours_there_Å": "H 1.77, H 1.81, H 2.10, N 2.26, C 2.28, N 2.30, Si 2.50", "guest_moves_Å": 1.0, "film's_largest_move_Å": 2.1, "lesser_sites_passed": 3}, {"neighbours_at_the_top_Å": "H 1.76, H 1.78, H 2.15, N 2.41, Si 2.45, Si 2.72", "next_site_eV": 1.91, "neighbours_there_Å": "H 1.72, H 1.99, H 2.20, N 2.20, N 2.24, N 2.42, N 2.73", "guest_moves_Å": 1.9, "film's_largest_move_Å": 3.2, "lesser_sites_passed": 4}, {"top_eV": 4.32, "top_is": "the highest point of a pull or a band, as no saddle converged", "neighbours_at_the_top_Å": "H 1.81, H 1.86, H 2.01, N 2.21, H 2.22, Si 2.61, C 2.61, C 2.64, Si 2.76", "next_site_eV": 2.23, "neighbours_there_Å": "H 1.77, H 1.79, H 2.02, C 2.25, C 2.40", "guest_moves_Å": 7.4, "film's_largest_move_Å": 5.3, "lesser_sites_passed": 9}, {"top_eV": 4.19, "neighbours_at_the_top_Å": "H 1.76, H 1.78, N 2.31, N 2.59, C 2.72, Si 2.73", "next_site_eV": 3.04, "neighbours_there_Å": "H 1.74, H 1.77, H 2.12, N 2.34, N 2.38, Si 2.47, C 2.61", "guest_moves_Å": 2.7, "film's_largest_move_Å": 2.8, "lesser_sites_passed": 2}], "film's_bonds_changed_at_the_end": {"broken": {"Si–H": 2, "Si–C": 2, "Si–N": 1}, "made": {"Si–H": 1, "Si–C": 3, "Si–N": 2}}, "lasting_change_in_the_film_eV": 1.79}}, "cell 2": {"search": "9 paths that a learned potential proposed, 343 pulls (141 of them drawing together atoms of the film that had lost a bond) and 11 bands met 266 sites and 62 converged saddles, in 19,605 force calls, of which the last 7,665 gained little or nothing.", "r²SCAN": {"lowest_site": {"film's_bonds_changed": {"broken": {"Si–N": 3, "N–H": 1}, "made": {"Si–H": 1, "Si–N": 1}}, "neighbours_Å": "H 1.96, H 1.97, N 2.14, N 2.32, N 2.35, Si 2.48, C 2.58", "guest's_Bader_charge_e": 1.69, "cell's_moment_μB": 1.0, "guest's_Hirshfeld_moment_μB": 0.78, "highest_filled_level": {"over_the_film's_valence_edge_eV": 0.69, "share_on_the_guest": 0.25}, "lowest_empty_level": {"over_the_film's_valence_edge_eV": 1.85, "share_on_the_guest": 0.54}, "film's_strain_energy_eV": 4.53, "atoms_within_3.6_Å_of_the_guest_xyz": "H 1.44 1.21 -0.57; H -0.28 1.71 -0.94; N 0.71 -2.01 -0.25; N -1.77 -1.31 0.74; N -0.79 -0.38 -2.18; Si 0.19 0.27 2.46; C 2.26 -0.28 1.21; Si -0.40 1.23 -2.42; Si 2.76 0.41 -0.39; Si -1.03 -2.62 -0.10; H -1.34 2.24 1.10; Si 1.58 -1.96 1.36; H -2.47 1.67 -0.16; C 0.42 -1.72 2.68; N 2.81 -0.88 -1.55; C -2.27 2.45 0.57; Si 1.93 -2.40 -1.46; N 1.32 1.23 -2.95; C -1.45 0.32 3.16; Si -0.69 -1.96 -2.89; Si -2.35 -1.14 2.42"}, "highest_top": {"distance_from_the_lowest_site_Å": 8.2, "film's_bonds_changed_since_then": {"broken": {"Si–N": 2, "Si–C": 4, "Si–H": 1}, "made": {"Si–N": 5, "Si–H": 1}}, "neighbours_Å": "C 2.01, C 2.02, C 2.11, Si 2.55, N 2.72", "guest's_Bader_charge_e": 1.59, "cell's_moment_μB": 1.0, "guest's_Hirshfeld_moment_μB": 0.53, "highest_filled_level": {"over_the_film's_valence_edge_eV": 0.94, "share_on_the_guest": 0.27}, "lowest_empty_level": {"over_the_film's_valence_edge_eV": 2.05, "share_on_the_guest": 0.39}, "film's_strain_energy_eV": 7.8, "atoms_within_3.6_Å_of_the_guest_xyz": "C -1.58 1.13 0.54; C 1.05 -1.73 0.04; C 1.28 1.67 -0.16; Si -0.20 2.42 0.73; Si -0.56 -1.27 2.14; Si 0.45 -1.83 -1.72; N 0.99 -0.31 -2.51; Si 2.07 0.85 -1.57; H 0.82 -2.64 0.52; Si -2.65 1.40 -0.89; Si -1.68 1.20 2.40; N -0.98 -2.72 -1.53; Si 2.62 -1.95 -0.75; C -0.24 2.29 2.52; Si 2.72 1.88 0.98; C 3.36 -0.31 -0.82; C -3.13 -0.35 -1.47; H 1.36 -0.62 3.22; N -1.54 -0.37 3.19; N 3.10 0.41 1.76"}, "hops": [{"top_eV": 3.0, "neighbours_at_the_top_Å": "H 1.77, H 1.86, H 2.30, Si 2.39, C 2.41", "next_site_eV": 0.07, "neighbours_there_Å": "N 2.06, H 2.08, H 2.20, H 2.27, C 2.29, C 2.30, Si 2.45, H 2.50, H 2.50", "guest_moves_Å": 2.2, "film's_largest_move_Å": 1.6, "lesser_sites_passed": 2}, {"top_eV": 3.7, "neighbours_at_the_top_Å": "H 1.85, H 1.97, C 2.36, Si 2.45, H 2.48, N 2.51", "next_site_eV": 1.85, "neighbours_there_Å": "H 1.83, H 1.97, N 2.14, N 2.27, C 2.44, Si 2.51", "guest_moves_Å": 2.2, "film's_largest_move_Å": 0.9, "lesser_sites_passed": 1}, {"top_eV": 4.84, "neighbours_at_the_top_Å": "N 2.00, H 2.01, H 2.21", "next_site_eV": 0.29, "neighbours_there_Å": "H 1.88, N 2.11, N 2.14, C 2.18, H 2.46, Si 2.46, C 2.58", "guest_moves_Å": 5.0, "film's_largest_move_Å": 2.6, "lesser_sites_passed": 5}, {"top_eV": 4.77, "top_is": "the highest point of a pull or a band, as no saddle converged", "neighbours_at_the_top_Å": "C 2.11, C 2.18, N 2.28, C 2.29, C 2.42, Si 2.47, Si 2.54, Si 2.64, N 2.64, C 2.94", "next_site_eV": 0.72, "neighbours_there_Å": "H 1.89, N 2.10, C 2.12, C 2.35, C 2.35, Si 2.54, C 2.84", "guest_moves_Å": 1.4, "film's_largest_move_Å": 2.2, "lesser_sites_passed": 3}, {"top_eV": 5.23, "neighbours_at_the_top_Å": "C 2.01, C 2.02, C 2.11, Si 2.55, N 2.72", "next_site_eV": 1.73, "neighbours_there_Å": "N 2.08, C 2.16, C 2.22, C 2.38, Si 2.52", "guest_moves_Å": 3.8, "film's_largest_move_Å": 2.3, "lesser_sites_passed": 2}, {"top_eV": 4.19, "top_is": "the highest point of a pull or a band, as no saddle converged", "neighbours_at_the_top_Å": "N 2.19, H 2.27, C 2.35, Si 2.41, C 2.42, Si 2.53", "next_site_eV": 3.47, "neighbours_there_Å": "H 1.98, N 2.29, C 2.33, Si 2.37, C 2.44, C 2.58, Si 2.69", "guest_moves_Å": 1.4, "film's_largest_move_Å": 1.2, "lesser_sites_passed": 2}], "film's_bonds_changed_at_the_end": {"broken": {"Si–N": 2, "Si–C": 3, "Si–H": 1}, "made": {"Si–H": 2, "Si–N": 4}}, "lasting_change_in_the_film_eV": -0.94}}}, "doubts": ["Some of these results are doubtful; see the notes after them."], "notes_on_the_results": {"doubts": ["At the lowest site in cell 1, the guest binds to or undoes a flaw of the cell's own (C with 5 bonds, N with 2 bonds), which may hold some of the charge, and may be rarer in a real film.", "In cell 1 the guest leaves the film damaged, so a lower way probably exists, which may be a collective one.", "In cell 1 a clearly lower chain goes 9.5 Å, so the barrier depends much on the distance that is asked.", "The search in cell 1 was still finding lower chains or sites near its end.", "At the lowest site in cell 2, the guest binds to or undoes a flaw of the cell's own (N with 4 bonds, Si with 5 bonds), which may hold some of the charge, and may be rarer in a real film."]}, "run_times": ["further relaxations at one charge, in r²SCAN at the searches' cutoff, in our DFT code, 2 runs (133 atoms): 127 to 149 s each on one H100.", "a stretch of the search for hops, in r²SCAN at the searches' cutoff, in our DFT code, 5 runs (133 atoms): 813 to 4,317 s each on one H100.", "searches for saddles and their ends with a learned potential, and not DFT, 4 runs (133 atoms): 556 to 722 s each on one shared H100.", "saddles from proposed paths, in r²SCAN at the searches' cutoff, in our DFT code, 2 runs (133 atoms): 449 to 589 s each on one H100.", "single points in r²SCAN, with the search for lower states, in our DFT code, 8 runs (132 to 133 atoms): 132 to 842 s each on 8 vCPUs (AMD EPYC 9755).", "single points in r²SCAN, then r²SCAN+rVV10, then PBEsol, with the search for lower states, in our DFT code, 5 runs (133 atoms): 210 to 519 s each on 8 vCPUs (AMD EPYC 9755).", "single points in HSE06, then DD-PBE0, with the search for lower states, in our DFT code, 5 runs (133 atoms): 26 to 35 s each on one H100.", "relaxations of the film with the guest taken out, in r²SCAN at the searches' cutoff, in our DFT code, 2 runs (132 atoms): 237 to 364 s each on 4 vCPUs (AMD EPYC 9755)."]}